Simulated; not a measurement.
{"formula": "Cs3Mo2Cl9", "space_group": "P6_3/mmc", "property": "Bader charges", "method": {"name": "r²SCAN+U+rVV10 (U = 2.7 eV on Mo), with Bader's analysis of the density", "program": "our DFT code", "known_error": "In our tests on over 100 crystals, our DFT code's and VASP's mean charges of an element differed by 0.01 e in the median, and by about 0.3 e at most, in perchlorates, where our DFT code's match a calculation with all the electrons."}, "notes": ["A Bader charge is not an oxidation state: in a salt it's usually smaller, and in an alloy it also counts how the atoms share the space.", "Our own script averages the atoms' charges, and gives any maximum of the density on a bond between two like atoms of a non-metal or metalloid to those atoms.", "The remaining notes are on the crystal's structure and ground state.", "r²SCAN+U+rVV10 can choose the wrong magnetic order, or give one to a crystal that really has none."], "caution": "The crystal's structure or ground state is in some doubt; see the notes after the results.", "values": {"mean_charges_e": {"Cs": 0.88, "Mo": 1.7, "Cl": -0.67}, "mean_basin_volumes_Å3": {"Cs": 36.1, "Mo": 13.8, "Cl": 30.2}}, "structure": {"cell": {"a": 7.224, "c": 18.09}, "sites": [["Cs", "2b", 0, 0, 0.25], ["Cs", "4f", "1/3", "2/3", 0.0744], ["Mo", "4f", "1/3", "2/3", 0.662], ["Cl", "6h", 0.5073, 0.0146, 0.25], ["Cl", "12k", 0.1724, 0.3448, 0.5891]], "relaxed_in": "r²SCAN+U+rVV10 (U = 2.7 eV on Mo)", "starting_structure": "a measured one from the Crystallography Open Database"}, "ground_state": {"method": "r²SCAN+U+rVV10", "program": "our DFT code", "energy_above_hull_meV_per_atom": 0, "magnetic_order": "antiferromagnetic"}, "notes_on_the_results": {"notes": ["The remaining notes are on the crystal's structure and ground state.", "The gap in r²SCAN+U+rVV10 may be too narrow, but a U on Mo or W can also open a gap in a crystal that is really a metal.", "A U works against bonds between atoms of Mo or W, and favours moments in their place: in our tests with r²SCAN, it removed the pairs of MoO₂'s measured structure, and took the real La₂Mo₂O₇ from 9 to 67 meV per atom above the hull. Here such atoms have moments and lie near enough to bond, so those moments, the structure and any gap may be false, and the crystal may seem more stable than it is."]}, "run_times": {"this_property": ["Our DFT code, r²SCAN+U+rVV10 single point with Bader charges (56 atoms, 30 k-points, spin-polarised): 3.0 min on 16 vCPUs (AMD EPYC)."]}}